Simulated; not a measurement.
{"formula": "RbTi2(PO4)3", "space_group": "R-3c", "property": "infrared spectrum", "method": {"name": "r²SCAN, from the harmonic vibrations at Γ and the Born charges", "program": "dft", "known_error": "In our tests of r²SCAN on 200 measured infrared and Raman lines of 41 crystals, half of the frequencies were within 1.6% and nine in ten within 7%, soft ones worst, but no intensity was compared with a measurement."}, "notes": ["By symmetry, the optical modes are 8A1g + 17Eg, seen in Raman spectra alone; 9A2u + 18Eu, seen in infrared spectra alone; and 9A1u + 9A2g, seen in neither.", "Only a few kinds of bond are examined in naming a mode's motion, so it may also stretch others.", "The lines are at their harmonic, transverse frequencies. Stability away from Γ wasn't calculated. Intensities are areas, averaged over directions and for a mole of the formula as it's written. A relative one has the largest as 100, and is null where symmetry forbids the line. Brackets give the direction of the field that is absorbed. Only the main shares of the kinetic energy are given.", "The remaining notes are on the crystal's structure and ground state.", "In a wide-gap oxide of Ti, V, Nb, Ta, Mo or W, the gap in r²SCAN is typically 0 to 15% below the measured edge of absorption, by our tests."], "caution": "Some of these results are doubtful; see the notes after them.", "values": {"infrared_active_lines": 27, "strongest_line_cm-1": 970, "its_intensity_km_per_mol": 6212, "total_intensity_km_per_mol": 29589, "highest_polar_longitudinal_frequency_cm-1": 1217, "lines": [{"frequency_cm-1": 46, "symmetry": "A2g", "relative_intensity": null, "raman_active": false, "kinetic_energy": "O 98%", "motion": "turns PO₄ groups"}, {"frequency_cm-1": 54, "symmetry": "Eu (⊥ c)", "relative_intensity": 0, "raman_active": false, "kinetic_energy": "Rb 96%"}, {"frequency_cm-1": 65, "symmetry": "Eu (⊥ c)", "relative_intensity": 1, "raman_active": false, "kinetic_energy": "Rb 82%"}, {"frequency_cm-1": 94, "symmetry": "Eg", "relative_intensity": null, "raman_active": true, "kinetic_energy": "O 91%", "motion": "turns PO₄ groups"}, {"frequency_cm-1": 123, "symmetry": "A1u", "relative_intensity": null, "raman_active": false, "kinetic_energy": "Rb 90%"}, {"frequency_cm-1": 139, "symmetry": "Eu (⊥ c)", "relative_intensity": 0, "raman_active": false, "kinetic_energy": "O 88%", "motion": "turns PO₄ groups"}, {"frequency_cm-1": 140, "symmetry": "A2u (∥ c)", "relative_intensity": 0, "raman_active": false, "kinetic_energy": "O 91%", "motion": "turns PO₄ groups"}, {"frequency_cm-1": 145, "symmetry": "A2u (∥ c)", "relative_intensity": 0, "raman_active": false, "kinetic_energy": "Rb 71%, O 19%"}, {"frequency_cm-1": 145, "symmetry": "Eg", "relative_intensity": null, "raman_active": true, "kinetic_energy": "O 88%", "motion": "turns PO₄ groups"}, {"frequency_cm-1": 165, "symmetry": "A1g", "relative_intensity": null, "raman_active": true, "kinetic_energy": "O 74%, Ti 26%", "motion": "turns PO₄ groups"}, {"frequency_cm-1": 177, "symmetry": "Eg", "relative_intensity": null, "raman_active": true, "kinetic_energy": "Ti 49%, O 36%"}, {"frequency_cm-1": 179, "symmetry": "Eu (⊥ c)", "relative_intensity": 1, "raman_active": false, "kinetic_energy": "O 59%, Ti 26%"}, {"frequency_cm-1": 184, "symmetry": "A1g", "relative_intensity": null, "raman_active": true, "kinetic_energy": "O 50%, P 30%, Ti 20%", "motion": "shifts PO₄ groups"}, {"frequency_cm-1": 185, "symmetry": "A2u (∥ c)", "relative_intensity": 0, "raman_active": false, "kinetic_energy": "O 74%, P 17%", "motion": "shifts PO₄ groups"}, {"frequency_cm-1": 196, "symmetry": "Eg", "relative_intensity": null, "raman_active": true, "kinetic_energy": "O 81%, P 17%", "motion": "shifts PO₄ groups"}, {"frequency_cm-1": 196, "symmetry": "A2g", "relative_intensity": null, "raman_active": false, "kinetic_energy": "Ti 38%, O 32%, P 30%"}, {"frequency_cm-1": 203, "symmetry": "Eg", "relative_intensity": null, "raman_active": true, "kinetic_energy": "O 60%, P 21%, Ti 20%"}, {"frequency_cm-1": 206, "symmetry": "A1u", "relative_intensity": null, "raman_active": false, "kinetic_energy": "O 82%", "motion": "turns PO₄ groups"}, {"frequency_cm-1": 211, "symmetry": "A2g", "relative_intensity": null, "raman_active": false, "kinetic_energy": "O 83%"}, {"frequency_cm-1": 242, "symmetry": "Eu (⊥ c)", "relative_intensity": 5, "raman_active": false, "kinetic_energy": "O 87%", "motion": "turns PO₄ groups"}, {"frequency_cm-1": 263, "symmetry": "Eu (⊥ c)", "relative_intensity": 12, "raman_active": false, "kinetic_energy": "O 71%, Ti 21%"}, {"frequency_cm-1": 284, "symmetry": "Eg", "relative_intensity": null, "raman_active": true, "kinetic_energy": "O 88%"}, {"frequency_cm-1": 285, "symmetry": "Eu (⊥ c)", "relative_intensity": 4, "raman_active": false, "kinetic_energy": "O 85%", "motion": "shifts PO₄ groups"}, {"frequency_cm-1": 290, "symmetry": "A2u (∥ c)", "relative_intensity": 42, "raman_active": false, "kinetic_energy": "Ti 49%, O 48%"}, {"frequency_cm-1": 290, "symmetry": "A1u", "relative_intensity": null, "raman_active": false, "kinetic_energy": "O 87%"}, {"frequency_cm-1": 298, "symmetry": "A2g", "relative_intensity": null, "raman_active": false, "kinetic_energy": "O 51%, Ti 43%"}, {"frequency_cm-1": 299, "symmetry": "A1g", "relative_intensity": null, "raman_active": true, "kinetic_energy": "O 64%, Ti 36%"}, {"frequency_cm-1": 301, "symmetry": "Eu (⊥ c)", "relative_intensity": 3, "raman_active": false, "kinetic_energy": "O 55%, Ti 44%"}, {"frequency_cm-1": 319, "symmetry": "Eg", "relative_intensity": null, "raman_active": true, "kinetic_energy": "O 71%, Ti 24%"}, {"frequency_cm-1": 323, "symmetry": "A2u (∥ c)", "relative_intensity": 28, "raman_active": false, "kinetic_energy": "O 90%", "motion": "turns PO₄ groups"}, {"frequency_cm-1": 329, "symmetry": "Eu (⊥ c)", "relative_intensity": 80, "raman_active": false, "kinetic_energy": "O 50%, Ti 47%"}, {"frequency_cm-1": 337, "symmetry": "Eg", "relative_intensity": null, "raman_active": true, "kinetic_energy": "O 50%, Ti 46%"}, {"frequency_cm-1": 344, "symmetry": "A1u", "relative_intensity": null, "raman_active": false, "kinetic_energy": "O 54%, Ti 44%"}, {"frequency_cm-1": 368, "symmetry": "Eu (⊥ c)", "relative_intensity": 0, "raman_active": false, "kinetic_energy": "O 99%", "motion": "bends PO₄ groups"}, {"frequency_cm-1": 378, "symmetry": "A2g", "relative_intensity": null, "raman_active": false, "kinetic_energy": "O 82%, P 17%", "motion": "shifts PO₄ groups"}, {"frequency_cm-1": 409, "symmetry": "Eg", "relative_intensity": null, "raman_active": true, "kinetic_energy": "O 79%, Ti 20%", "motion": "bends PO₄ groups"}, {"frequency_cm-1": 426, "symmetry": "A1g", "relative_intensity": null, "raman_active": true, "kinetic_energy": "O 98%", "motion": "bends PO₄ groups"}, {"frequency_cm-1": 431, "symmetry": "Eu (⊥ c)", "relative_intensity": 5, "raman_active": false, "kinetic_energy": "O 95%", "motion": "bends PO₄ groups"}, {"frequency_cm-1": 449, "symmetry": "A1u", "relative_intensity": null, "raman_active": false, "kinetic_energy": "O 85%", "motion": "bends PO₄ groups"}, {"frequency_cm-1": 451, "symmetry": "Eg", "relative_intensity": null, "raman_active": true, "kinetic_energy": "O 92%", "motion": "bends PO₄ groups"}, {"frequency_cm-1": 453, "symmetry": "A1g", "relative_intensity": null, "raman_active": true, "kinetic_energy": "O 96%", "motion": "bends PO₄ groups"}, {"frequency_cm-1": 491, "symmetry": "A1u", "relative_intensity": null, "raman_active": false, "kinetic_energy": "O 63%, Ti 36%", "motion": "bends PO₄ groups"}, {"frequency_cm-1": 536, "symmetry": "Eg", "relative_intensity": null, "raman_active": true, "kinetic_energy": "O 58%, P 41%", "motion": "bends PO₄ groups"}, {"frequency_cm-1": 539, "symmetry": "Eu (⊥ c)", "relative_intensity": 1, "raman_active": false, "kinetic_energy": "O 56%, P 43%", "motion": "bends PO₄ groups"}, {"frequency_cm-1": 558, "symmetry": "Eu (⊥ c)", "relative_intensity": 0, "raman_active": false, "kinetic_energy": "O 53%, P 35%", "motion": "bends PO₄ groups"}, {"frequency_cm-1": 558, "symmetry": "A1u", "relative_intensity": null, "raman_active": false, "kinetic_energy": "O 58%, P 40%", "motion": "bends PO₄ groups"}, {"frequency_cm-1": 559, "symmetry": "A2g", "relative_intensity": null, "raman_active": false, "kinetic_energy": "O 60%, P 39%", "motion": "bends PO₄ groups"}, {"frequency_cm-1": 563, "symmetry": "A2u (∥ c)", "relative_intensity": 1, "raman_active": false, "kinetic_energy": "O 47%, P 38%", "motion": "bends PO₄ groups"}, {"frequency_cm-1": 587, "symmetry": "A1g", "relative_intensity": null, "raman_active": true, "kinetic_energy": "O 61%, P 25%", "motion": "bends PO₄ groups"}, {"frequency_cm-1": 587, "symmetry": "Eg", "relative_intensity": null, "raman_active": true, "kinetic_energy": "O 59%, P 27%", "motion": "bends PO₄ groups"}, {"frequency_cm-1": 626, "symmetry": "A2u (∥ c)", "relative_intensity": 0, "raman_active": false, "kinetic_energy": "O 62%, P 37%", "motion": "bends PO₄ groups"}, {"frequency_cm-1": 633, "symmetry": "Eg", "relative_intensity": null, "raman_active": true, "kinetic_energy": "O 65%, P 30%", "motion": "bends PO₄ groups"}, {"frequency_cm-1": 644, "symmetry": "Eu (⊥ c)", "relative_intensity": 2, "raman_active": false, "kinetic_energy": "O 68%, P 24%", "motion": "bends PO₄ groups"}, {"frequency_cm-1": 660, "symmetry": "A2g", "relative_intensity": null, "raman_active": false, "kinetic_energy": "O 68%, P 22%", "motion": "bends PO₄ groups"}, {"frequency_cm-1": 970, "symmetry": "Eu (⊥ c)", "relative_intensity": 100, "raman_active": false, "kinetic_energy": "O 60%, P 39%", "motion": "stretches P–O antisymmetrically"}, {"frequency_cm-1": 976, "symmetry": "Eg", "relative_intensity": null, "raman_active": true, "kinetic_energy": "O 63%, P 37%", "motion": "stretches P–O antisymmetrically"}, {"frequency_cm-1": 980, "symmetry": "Eu (⊥ c)", "relative_intensity": 94, "raman_active": false, "kinetic_energy": "O 62%, P 38%", "motion": "stretches P–O antisymmetrically"}, {"frequency_cm-1": 983, "symmetry": "A1g", "relative_intensity": null, "raman_active": true, "kinetic_energy": "O 58%, P 41%", "motion": "stretches P–O antisymmetrically"}, {"frequency_cm-1": 984, "symmetry": "Eg", "relative_intensity": null, "raman_active": true, "kinetic_energy": "O 58%, P 41%", "motion": "stretches P–O antisymmetrically"}, {"frequency_cm-1": 1000, "symmetry": "A2u (∥ c)", "relative_intensity": 91, "raman_active": false, "kinetic_energy": "O 59%, P 40%", "motion": "stretches P–O antisymmetrically"}, {"frequency_cm-1": 1006, "symmetry": "A2g", "relative_intensity": null, "raman_active": false, "kinetic_energy": "O 59%, P 40%", "motion": "stretches P–O antisymmetrically"}, {"frequency_cm-1": 1009, "symmetry": "Eg", "relative_intensity": null, "raman_active": true, "kinetic_energy": "O 64%, P 36%", "motion": "stretches P–O antisymmetrically"}, {"frequency_cm-1": 1015, "symmetry": "Eu (⊥ c)", "relative_intensity": 0, "raman_active": false, "kinetic_energy": "O 61%, P 38%", "motion": "stretches P–O antisymmetrically"}, {"frequency_cm-1": 1050, "symmetry": "Eu (⊥ c)", "relative_intensity": 0, "raman_active": false, "kinetic_energy": "O 98%", "motion": "stretches P–O symmetrically"}, {"frequency_cm-1": 1052, "symmetry": "Eg", "relative_intensity": null, "raman_active": true, "kinetic_energy": "O 95%", "motion": "stretches P–O symmetrically"}, {"frequency_cm-1": 1059, "symmetry": "A1u", "relative_intensity": null, "raman_active": false, "kinetic_energy": "O 96%", "motion": "stretches P–O symmetrically"}, {"frequency_cm-1": 1083, "symmetry": "A1g", "relative_intensity": null, "raman_active": true, "kinetic_energy": "O 99%", "motion": "stretches P–O symmetrically"}, {"frequency_cm-1": 1197, "symmetry": "A1u", "relative_intensity": null, "raman_active": false, "kinetic_energy": "O 67%, P 32%", "motion": "stretches P–O antisymmetrically"}, {"frequency_cm-1": 1198, "symmetry": "A2u (∥ c)", "relative_intensity": 2, "raman_active": false, "kinetic_energy": "O 69%, P 31%", "motion": "stretches P–O antisymmetrically"}, {"frequency_cm-1": 1222, "symmetry": "A2g", "relative_intensity": null, "raman_active": false, "kinetic_energy": "O 65%, P 35%", "motion": "stretches P–O antisymmetrically"}]}, "structure": {"cell": {"a": 8.335, "c": 23.659}, "sites": [["Rb", "6b", 0, 0, 0], ["Ti", "12c", 0, 0, 0.1511], ["P", "18e", 0.2794, 0, 0.25], ["O", "36f", 0.0314, 0.2011, 0.898], ["O", "36f", 0.0657, 0.2121, 0.1995]], "relaxed_in": "r²SCAN", "starting_structure": "a measured one from the Crystallography Open Database"}, "ground_state": {"method": "r²SCAN", "program": "dft", "energy_above_hull_meV_per_atom": 0, "magnetic_order": "none"}, "notes_on_the_results": {"notes": ["The second strongest line, at 980 cm⁻¹, is 94% as strong as the strongest, so a small error could make them change places.", "The Born charges, as means over directions and each element's atoms, are 1.31 for Rb, 6.10 for Ti, 4.91 for P and −2.35 for O. A line's dipole needn't follow from the mean Born charges, since their principal values run from 3.72 to 5.77 for P and from −4.99 to −1.09 for O."]}, "run_times": {"this_property": ["r²SCAN DFPT Γ-point phonons, permittivity and Born charges with their ground state (36 atoms, 25 k-points, further k-points of its own for the field's response): 67 s on 16 vCPUs (AMD EPYC)."]}}